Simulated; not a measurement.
{"series": "Reduction of V(V) with 2 × L, at a net charge of −2, to V(IV), with a proton for each electron", "what_changes": "the ligand L", "about": "These values are gathered from the members' own records, and the series may have further members that aren't given here. A pair of members is compared in the methods that have both. The methods disagree on it if two put it in opposite orders, each by more than any stated margin, and it's otherwise too close to tell if one is within that margin. Signs are counted likewise. A percentage is null where the mean size is within the margin. Agreement between methods doesn't show that they're right.", "quantities": [{"quantity": "standard potential against the hydrogen electrode, in V, with 12 outer waters", "methods_and_checks": ["Single points in def2-TZVPD and SMD water, with any CCSD(T) in a local approximation (DLPNO) and near its basis limit, on B3LYP-D4's structures and vibrations of the lowest forms that a learned potential proposed, at 25 °C. Any CCSD(T) has ωB97M-V's outer waters. All methods share their arrangements, which scatter by about 6 kJ/mol a solute, so small differences between members may be chance. Against 76 potentials that were measured, or follow from measured constants, ωB97M-V's values with 12 outer waters were 0.20 V off on average (34% of their mean size), with a mean error of +0.12. The other methods' average misses were: PBE0-D3(BJ) 0.19, r²SCAN-D4 0.31, CCSD(T) 0.08 (on 12). Between like-charged cases that differ only in the ion or the ligand, the 104 changes were off by 35% of their measured mean size, and 96% of the 83 of 0.2 V or more had the right sign. Within one oxidation state, the 46 changes were off by 14% of their measured mean size, and 100% of the 35 of 0.2 V or more had the right sign. The check of ωB97M-V, whose marks were 0.3 V, 50% and 85%, was passed."], "members": [{"member": "chloride", "note": "[VO₂Cl₂(OH)]²⁻ + H⁺ + e⁻ ⇌ [VOCl₂(OH)₂]²⁻.", "ωB97M-V": 1.11, "PBE0-D3(BJ)": 0.97, "r²SCAN-D4": 0.44}, {"member": "fluoride", "note": "[VO₂F₂(OH)]²⁻ + H⁺ + e⁻ ⇌ [VOF₂(OH)₂]²⁻.", "ωB97M-V": 1.02, "PBE0-D3(BJ)": 0.9, "r²SCAN-D4": 0.28}], "agreement": {"margin": 0.05, "all methods": {"on_each_member's_sign": {"agree": 2, "disagree": 0}, "on_each_pair's_order": {"agree": 1, "disagree": 0}}, "PBE0-D3(BJ) against ωB97M-V": {"on_each_member's_sign": {"agree": 2, "disagree": 0}, "on_each_pair's_order": {"agree": 1, "disagree": 0}, "mean_difference": -0.13, "mean_absolute_difference_as_percent_of_the_mean_size": 12.2, "mean_absolute_difference_in_changes_between_members_as_percent_of_their_mean_size": 22.2}, "r²SCAN-D4 against ωB97M-V": {"on_each_member's_sign": {"agree": 2, "disagree": 0}, "on_each_pair's_order": {"agree": 1, "disagree": 0}, "mean_difference": -0.705, "mean_absolute_difference_as_percent_of_the_mean_size": 66.2, "mean_absolute_difference_in_changes_between_members_as_percent_of_their_mean_size": 77.8}}}, {"quantity": "standard potential against the hydrogen electrode, in V, with no outer waters", "methods_and_checks": ["Single points in def2-TZVPD and SMD water, with any CCSD(T) in a local approximation (DLPNO) and near its basis limit, on B3LYP-D4's structures and vibrations of the lowest forms that a learned potential proposed, at 25 °C. Each species' form was chosen by ωB97M-V, allowing for outer waters, and so needn't be its lowest without them, or in another method. Against 76 potentials that were measured, or follow from measured constants, ωB97M-V's values with no outer waters were 0.47 V off on average (83% of their mean size), with a mean error of +0.43. The other methods' average misses were: PBE0-D3(BJ) 0.36, r²SCAN-D4 0.27, LC-ωPBE-D3(BJ) 0.44, CCSD(T) 0.29 (on 12). Between like-charged cases that differ only in the ion or the ligand, the 104 changes were off by 29% of their measured mean size, and 99% of the 83 of 0.2 V or more had the right sign. Within one oxidation state, the 46 changes were off by 18% of their measured mean size, and 100% of the 35 of 0.2 V or more had the right sign. The check of ωB97M-V, whose marks were 0.3 V, 50% and 85%, was missed."], "members": [{"member": "chloride", "note": "[VO₂Cl₂(OH)]²⁻ + H⁺ + e⁻ ⇌ [VOCl₂(OH)₂]²⁻.", "ωB97M-V": 0.99, "PBE0-D3(BJ)": 0.84, "r²SCAN-D4": 0.32, "LC-ωPBE-D3(BJ)": 0.99}, {"member": "fluoride", "note": "[VO₂F₂(OH)]²⁻ + H⁺ + e⁻ ⇌ [VOF₂(OH)₂]²⁻.", "ωB97M-V": 0.91, "PBE0-D3(BJ)": 0.75, "r²SCAN-D4": 0.18, "LC-ωPBE-D3(BJ)": 0.9}], "agreement": {"margin": 0.05, "all methods": {"on_each_member's_sign": {"agree": 2, "disagree": 0}, "on_each_pair's_order": {"agree": 1, "disagree": 0}}, "PBE0-D3(BJ) against ωB97M-V": {"on_each_member's_sign": {"agree": 2, "disagree": 0}, "on_each_pair's_order": {"agree": 1, "disagree": 0}, "mean_difference": -0.155, "mean_absolute_difference_as_percent_of_the_mean_size": 16.3, "mean_absolute_difference_in_changes_between_members_as_percent_of_their_mean_size": 12.5}, "r²SCAN-D4 against ωB97M-V": {"on_each_member's_sign": {"agree": 2, "disagree": 0}, "on_each_pair's_order": {"agree": 1, "disagree": 0}, "mean_difference": -0.7, "mean_absolute_difference_as_percent_of_the_mean_size": 73.7, "mean_absolute_difference_in_changes_between_members_as_percent_of_their_mean_size": 75.0}, "LC-ωPBE-D3(BJ) against ωB97M-V": {"on_each_member's_sign": {"agree": 2, "disagree": 0}, "on_each_pair's_order": {"agree": 1, "disagree": 0}, "mean_difference": -0.005, "mean_absolute_difference_as_percent_of_the_mean_size": 0.5, "mean_absolute_difference_in_changes_between_members_as_percent_of_their_mean_size": 12.5}}}]}